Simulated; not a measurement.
{"formula": "SrBiSb", "space_group": "P2_1/m", "property": "Mössbauer parameters", "of": {"nucleus": "121Sb"}, "method": {"name": "r²SCAN+rVV10", "program": "dft", "known_error": "In our tests its isomer shifts missed 16 measured ones by 0.5 mm/s on average, and its quadrupole couplings missed 83 measured ones of various elements, three of them Sb's, by 10% in the median."}, "notes": ["The parameters are for atoms at rest. Velocities are for the γ ray of 37.13 keV. The coupling is eQVzz, for the ground level's tabulated quadrupole moment Q of −543 mb (Stone, IAEA, INDC(NDS)-0833, 2021).", "The isomer shift is against InSb, from the density at the nucleus by a straight line that is fitted to the measured shifts of 16 sites. In our tests that line put InSb itself at +0.47 mm/s, and not at zero. How well it ranks similar crystals hasn't been tested.", "Spin–orbit coupling is left out, which can move the gradients at and beside Bi and Sb. In our tests it moved some heavy elements' by next to nothing, and Bi's in Bi₂Se₃ by over half."], "values": {"sites": {"Sb": {"isomer_shift_mm_per_s": -1.15, "quadrupole_coupling_mm_per_s": 19.23, "Vzz_1e21_V_per_m2": -43.9, "asymmetry": 0.01, "Vzz_axis": "along a"}}}, "structure": {"cell": {"a": 4.909, "b": 4.427, "c": 9.272, "beta": 103.52}, "sites": [["Sr", "2e", 0.0926, 0.25, 0.203], ["Bi", "2e", 0.7063, 0.25, 0.4801], ["Sb", "2e", 0.4479, 0.25, 0.8895]], "relaxed_in": "r²SCAN+rVV10", "starting_structure": "a calculated one, made by putting other elements into a structure from the Materials Project or the Crystallography Open Database and relaxing it with the learned potential PET-OMat"}, "ground_state": {"method": "r²SCAN+rVV10", "program": "dft", "energy_above_hull_meV_per_atom": 4, "magnetic_order": "none"}, "notes_on_the_results": {"notes": ["By Löwdin's projections, Sb's valence shell holds 1.61 s and 3.45 p electrons, of which the p orbital along the axis of Vzz holds 1.45 electrons, and the two across it 1.00 each on average. These counts move charge from anions to cations, so they compare only between sites with like neighbours, and to about 0.03 electron. In our tests such counts followed large changes of a gradient, but not always those of about 10%. In a few test crystals an s electron was worth about −19 mm/s of shift, and a p electron +1."]}, "run_times": {"this_property": ["r²SCAN+rVV10 single point with electric field gradients, 2 runs (6 atoms): 24 s (1,008 k-points) and 38 s (2,002 k-points) on 16 vCPUs (Intel Xeon).", "r²SCAN+rVV10 single point (6 atoms, 480 k-points): 16 s on 16 vCPUs (Intel Xeon).", "Together these used 21 vCPU-minutes."]}}